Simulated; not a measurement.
{"formula": "Sr2TaVO6", "space_group": "I4/m", "property": "magnetic ordering temperature, exchange couplings and magnons", "method": {"name": "r²SCAN linear response, with a classical Monte Carlo", "program": "The DFT code and UppASD 6.0.2", "known_error": "On insulators it came within a fifth of the measured ordering temperature for 10 of 16 in our first test, but within a quarter for only 3 of 11 in a second, where it gave 0.5 to 5 times the measured one."}, "notes": ["The spins are turned slightly, with all the electrons free to relax, and the energy is mapped on E = −Σ J e·e over pairs of unit vectors, so a positive J favours parallel spins.", "The magnons are from linear spin-wave theory without anisotropy.", "The response is on a k-mesh of 96 points, with 212 empty bands and a smearing of 0.05 eV.", "The response leaves out the U with which the crystal was relaxed.", "The Curie–Weiss temperature is much rougher than an ordering temperature, and can have the wrong sign where couplings compete.", "A coupling's neighbours are the number of such pairs that an atom of its first site has, on average.", "With the same couplings, quantum spins S would have mean-field and Curie–Weiss temperatures (S + 1)/S times as large as these classical ones.", "The values leave out spin–orbit coupling.", "The remaining notes are on the crystal's structure and ground state.", "In our tests on oxides, the gap in r²SCAN with a U missed measured ones by 0.5 eV on average, and was about as often too wide as too narrow.", "r²SCAN+U can choose the wrong magnetic order, or give one to a crystal that really has none.", "With a U, an order of the d orbitals can distort a crystal far more than it really does."], "caution": "Some of these results are doubtful; see the notes after them.", "values": {"neel_temperature_K": 118, "mean_field_temperature_K": 155, "curie_weiss_temperature_K": -164, "model_keeps_the_order": true, "magnon_bandwidth_meV": 43, "fastest_magnon_speed_km_per_s": 26, "slowest_magnon_speed_km_per_s": 17, "mean_spins_with_what_they_induce_μB": {"V": 1.93}, "chief_couplings": [{"pair": "V–V", "distance_Å": 5.55, "neighbours": 4, "spins": "parallel", "J_meV": -0.04}, {"pair": "V–V", "distance_Å": 5.64, "neighbours": 8, "spins": "opposed", "J_meV": -5.16}, {"pair": "V–V", "distance_Å": 7.85, "neighbours": 4, "spins": "parallel", "J_meV": -0.21}]}, "structure": {"cell": {"a": 5.548, "c": 8.092}, "sites": [["Sr", "4d", 0, 0.5, 0.25], ["Ta", "2a", 0, 0, 0], ["V", "2b", 0, 0, 0.5], ["O", "4e", 0, 0, 0.2447], ["O", "8h", 0.2141, 0.286, 0]], "relaxed_in": "r²SCAN+U (U = 1 eV on V)", "starting_structure": "a calculated one from the Open Quantum Materials Database"}, "ground_state": {"method": "r²SCAN+U", "program": "dft", "energy_above_hull_meV_per_atom": 0, "magnetic_order": "antiferromagnetic"}, "notes_on_the_results": {"notes": ["In this calculation it is an insulator, with a gap of 0.11 eV. That is judged on a k-mesh, between whose points so narrow a gap may close.", "All of one atom's couplings add up to: V +40.2 meV. In such a sum each counts as positive where it favours this order. The model fades them out between 7 and 14 Å, and each sum is of the faded ones, though the chief couplings are given whole. In the model, parallel spins lie 41 meV per spin above this order, with the structure held.", "In the model this order is stable against every small turn, so no spiral, canting or other order lies lower.", "In our tests this response put near neighbours' couplings up to about 4 meV too far in favour of the order that it started from. With couplings as weak as these, that can decide whether the order is stable, and raise its temperature and its magnons' energies and speeds.", "The remaining notes are on the crystal's structure and ground state.", "The crystal's relaxation began in space group C2/m with 10 atoms in the primitive cell, and ended within 0.03 Å of the higher symmetry of space group I4/m.", "Against the structure on which the magnetic orders were first compared, the lowest one's relaxation strains the crystal by up to 1.8% and shifts atoms by up to 0.21 Å."]}, "run_times": {"this_property": ["r²SCAN single point (20 atoms, 64 k-points, spin-polarised, light settings): 17 s on 16 vCPUs (AMD EPYC).", "r²SCAN single point with exchange couplings (20 atoms, 96 k-points, spin-polarised): 6.0 min on 16 vCPUs (AMD EPYC).", "UppASD, classical Heisenberg Monte Carlo temperature scan with the model's ground state and spin waves (2 spins and 86 couplings per cell, supercells of some thousands of spins): 30 s on 16 vCPUs (AMD EPYC).", "Together these used 1.8 vCPU-hours."]}}